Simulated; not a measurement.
{"formula": "SrZnNpO5", "space_group": "C2/c", "property": "relaxed structure and formation energy", "method": {"name": "r²SCAN", "program": "dft", "known_error": "On compounds of Pa to Cm in our tests, with or without rVV10, it missed over 50 measured formation enthalpies by 0.07 to 0.08 eV per atom and 147 volumes by 2.2% on average."}, "notes": ["A learned potential took the relaxation's first steps, and DFT finished it. No distortion of lower symmetry was looked for, except any that an order of spins or orbitals brings, so the crystal may be unstable against one.", "The values with spin–orbit coupling rest on a further run, with no atom moved and the spins started along c. All the others leave it out. With Pa to Cm we haven't tested the coupling's effect on the formation energy against measurement, and it can differ much between functionals and between programs.", "The hull is built from a list of measured and predicted phases of these elements, in the same method. Most of those were relaxed by a learned potential and then loosely by DFT, which in a few left the potential's cell as it was.", "In our tests the cohesive energies of Th to Cm missed by up to 1 eV per atom.", "A label such as O1 counts that element's sites, in the structure's order.", "Our list of phases has no other structure of this formula, so none was compared.", "A partly filled 5f shell has several states in r²SCAN, and a calculation can end in one that is up to 0.1 eV per atom above the lowest, with another gap and another ranking of the magnetic orders.", "The moments on neptunium are the spins alone, without the orbital moment, which opposes the spin and is usually as large or larger. The real moments on neptunium, and their order, may be quite different, or they may vanish.", "Neptunium has no stable isotope, so this crystal is radioactive.", "Its gap is called direct or indirect in the zone of the magnetic cell, which is twice as large as the crystal's primitive cell and folds its bands. r²SCAN puts the filled 5f levels of neptunium too high and the empty ones too low, so the real gap may be much wider than r²SCAN's, as it was by 1.5 to 2 eV in our tests of three dioxides.", "With spin–orbit coupling a gap in r²SCAN is usually too narrow, so it needn't be nearer the real one than the gap without.", "r²SCAN can choose the wrong magnetic order, or give one to a crystal that really has none."], "caution": "Some of these results are doubtful; see the notes after them.", "values": {"formation_energy_eV_per_atom": -2.813, "energy_above_hull_meV_per_atom": 53, "cohesive_energy_eV_per_atom": 5.54, "band_gap_eV": 1.95, "gap_is_direct": true, "least_direct_gap_eV": 1.95, "density_g_per_cm3": 6.4, "volume_Å3_per_atom": 15.23, "magnetic_order": "antiferromagnetic", "kind_of_order_is_decided_in_this_method": true, "net_moment_μB_per_formula_unit": 0.0, "formation_energy_with_spin_orbit_eV_per_atom": -2.85, "band_gap_with_spin_orbit_eV": 1.61, "dimensions_of_bonding": 3, "is_polar": false, "nearest_neighbours_Å": {"Zn–O": 1.94, "Np–O": 2.0, "Sr–O": 2.46}, "neighbours": {"Sr": "7 O at 2.46 to 2.82 Å", "Zn": "4 O (2 at 1.94 and 2 at 1.97 Å) [ZnO₄ tetrahedron, angles 95 to 116°]", "Np": "6 O (2 at 2.00, 2 at 2.08 and 2 at 2.10 Å) [NpO₆ octahedron, angles 85 to 95°]", "O1": "2 Np at 2.10 Å (141° apart) and 1 Sr at 2.46 Å", "O2": "1 Zn at 1.94 Å, 1 Np at 2.08 Å and 2 Sr at 2.60 and 2.82 Å", "O3": "1 Zn at 1.97 Å, 1 Np at 2.00 Å and 1 Sr at 2.56 Å"}, "shortest_distances_of_other_pairs_Å": {"Sr–Zn": 3.45, "Zn–Np": 3.56, "Sr–Np": 3.63, "Np–Np": 3.97}, "lowest_mixture_of_other_formulas": [{"formula": "SrNpO4", "space_group": "Pbcm", "share_of_atoms": 0.75, "formation_energy_eV_per_atom": -3.276, "structure_is_by_analogy": true}, {"formula": "ZnO", "space_group": "P6_3mc", "share_of_atoms": 0.25, "formation_energy_eV_per_atom": -1.636, "structure_is_from": "the Materials Project"}], "energy_above_that_mixture_meV_per_atom": 53}, "structure": {"cell": {"a": 7.09, "b": 9.562, "c": 7.944, "beta": 115.13}, "sites": [["Sr", "4e", 0, 0.3301, 0.25], ["Zn", "4e", 0, 0.6911, 0.25], ["Np", "4a", 0, 0, 0], ["O", "4e", 0, 0.0729, 0.25], ["O", "8f", 0.0983, 0.2012, 0.5967], ["O", "8f", 0.1997, 0.4484, 0.9099]], "relaxed_in": "r²SCAN", "before_relaxation": {"source": "a calculated one from the Alexandria database", "space_group": "C2/c", "cell": {"a": 7.236, "b": 9.659, "c": 8.042, "beta": 115.94}, "sites": [["Sr", "4e", 0, 0.3276, 0.25], ["Zn", "4e", 0, 0.6917, 0.25], ["Np", "4a", 0, 0, 0], ["O", "4e", 0, 0.0701, 0.25], ["O", "8f", 0.0955, 0.202, 0.5941], ["O", "8f", 0.2016, 0.4506, 0.9047]]}}, "notes_on_the_results": {"notes": ["Through its 7 O, Sr shares edges with 2 Sr, 1 Zn and 4 Np, and corners with 4 Zn. Through its 4 O, Zn shares an edge with 1 Sr, and corners with 4 Sr and 4 Np. Through its 6 O, Np shares edges with 4 Sr, and corners with 4 Zn and 2 Np (Np–O–Np 141°).", "The formation energy is relative to fcc Sr (ferromagnetic in r²SCAN, unlike the real metal; the moments lower that metal by about 8 meV per Sr atom), hcp Zn, α-Np and O₂ molecules.", "Its band edges weren't searched for again with spin–orbit coupling, so its gap with that may be too wide."]}, "run_times": {"relaxation_and_ground_state": ["The learned potential PET-OMat, first guess at the structure, which DFT may not use (16 atoms): 6 s on 4 vCPUs (AMD EPYC).", "r²SCAN single point, 8 runs: from 9 s (16 atoms, 30 k-points, light settings) to 64 s (16 atoms, 45 k-points, spin-polarised) on 4 vCPUs, summing to 5.0 min.", "r²SCAN single point, 15 runs (spin-polarised): from 7 s (32 atoms, 16 k-points, light settings) to 66 s (16 atoms, 45 k-points) on 16 vCPUs, summing to 8.1 min.", "r²SCAN relaxation (16 atoms, 45 k-points, spin-polarised, 12 steps): 1.9 min on 16 vCPUs (Intel Xeon).", "r²SCAN single point with band energies, 3 runs (32 atoms, spin-polarised): from 32 s (16 k-points, bands at 13 k-points) to 2.0 min (80 k-points, bands at 71 k-points) on 16 vCPUs (Intel Xeon), summing to 3.8 min.", "r²SCAN+SOC single point with band energies (32 atoms, 16 k-points, bands at 13 k-points): 5.9 min on 16 vCPUs (Intel Xeon).", "Together these used 5.6 vCPU-hours."]}}